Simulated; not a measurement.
{"formula": "Ge", "space_group": "Fd-3m", "property": "the optical frequencies, with the atoms that move in each", "method": {"name": "lattice dynamics at Γ, starting from the crystal as relaxed in HSE06", "program": "our DFT code", "run_in": "HSE06", "as_run": ["Our DFT code calculated the vibrations at Γ by perturbation theory in HSE06, for the relaxed crystal."], "in_general": "The harmonic frequencies at the zone centre of the primitive cell are calculated in the ground state's own method and magnetic order, for a metal or an insulator. They leave out the longitudinal shift, anharmonicity and the rest of the zone, so they can't show that a crystal is stable. Against 15 or more crystals' measurements, r²SCAN's and HSE06's highest frequency was typically 2 or 3% off, more if soft. Our DFT code gives the force constants, or VASP the forces on displaced atoms, from which our own scripts take them. The scripts impose the crystal's symmetry and the acoustic sum rule, and find the modes."}, "notes": ["Our DFT code calculated the vibrations at Γ by perturbation theory in HSE06, for the relaxed crystal."], "values": {"lowest_optical_vibration_at_Γ_in_cm⁻¹": 303, "highest_vibration_at_Γ_without_the_longitudinal_shift_in_cm⁻¹": 303}, "structure": {"origin_choice": 2, "cell": {"a": 5.682}, "sites": [["Ge", "8a", 0.125, 0.125, 0.125]], "relaxed_in": "HSE06", "starting_structure": "a measured one from the Crystallography Open Database"}, "notes_on_the_results": {"notes": ["Optical vibrations at Γ in cm⁻¹: 303 (×3).", "The root mean square of all the frequencies at Γ, with the three acoustic ones as zero, is 214 cm⁻¹."]}, "run_times": {"this_calculation": ["Our DFT code, HSE06 DFPT Γ-point phonons with their ground state (2 atoms, 9×9×9 k-mesh): 33 s on 16 vCPUs (Intel Xeon)."]}}